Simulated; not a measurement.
{"series": "Core levels after a step on W(110), with half a layer of O in threefold hollows (2×1): MMe₃ dissociates at its bond to Me", "what_changes": "the central atom M", "about": "These values are gathered from the members' own records, and the series may have further members that aren't given here. A pair of members is compared in the methods that have both. The methods disagree on it if two put it in opposite orders, each by more than any stated margin, and it's otherwise too close to tell if one is within that margin. Signs are counted likewise. A percentage is null where the mean size is within the margin. Agreement between methods doesn't show that they're right.", "quantities": [{"quantity": "C 1s binding energy from the Fermi level, in eV", "methods_and_checks": ["Plane-wave PAW DFT in VASP 6.6.1, as the difference of total energies with and without a core hole, corrected on a surface for the hole's periodic images. Each functional takes the same structure, which r²SCAN+rVV10 in our DFT code relaxed, mostly from a learned potential's proposal. Each element's binding energies are tied to one measured line, so the functionals' agreement on their size shows little, and it's their changes between members that test them. The runs have a frozen core, and on our test molecules r²SCAN's 2p shifts of Al, Si, P and S were on average 6 to 7% larger than all-electron PySCF's, by up to 0.6 eV, and some metals' were off by as large a share or more. A small shift whose initial- and final-state parts nearly cancel can be off by a larger one. A member with unlike atoms of an element gives the sort that its note names. Unless the quantity names an element, that atom can be of another element from one member to the next, as the one that binds comes first. Outside metals each face has its own zero, its vacuum level, so a change of binding energy between faces includes that of their potentials, and spectra wouldn't show it as it stands. Members can differ in their site and coverage, and their own records have the known errors."], "members": [{"member": "Al (monomer)", "note": "1s of C in CH3, bonded to 3 H, and to 3 W of the surface; its sort is unchecked against measurements", "r²SCAN": 283.9, "RPBE": 283.98, "PBEsol": 284.02}, {"member": "In", "note": "1s of C in CH3, bonded to 3 H, and to 3 W of the surface; its sort is unchecked against measurements", "r²SCAN": 283.93, "RPBE": 284.02, "PBEsol": 284.07}], "agreement": {"margin": 0.1, "all methods": {"on_each_member's_sign": {"agree": 2, "disagree": 0}, "on_each_pair's_order": {"agree": 0, "disagree": 0, "too_close_to_tell": 1}}, "RPBE against r²SCAN": {"on_each_member's_sign": {"agree": 2, "disagree": 0}, "on_each_pair's_order": {"agree": 0, "disagree": 0, "too_close_to_tell": 1}, "mean_difference": 0.085, "mean_absolute_difference_as_percent_of_the_mean_size": 0.0, "mean_absolute_difference_in_changes_between_members_as_percent_of_their_mean_size": null}, "PBEsol against r²SCAN": {"on_each_member's_sign": {"agree": 2, "disagree": 0}, "on_each_pair's_order": {"agree": 0, "disagree": 0, "too_close_to_tell": 1}, "mean_difference": 0.13, "mean_absolute_difference_as_percent_of_the_mean_size": 0.0, "mean_absolute_difference_in_changes_between_members_as_percent_of_their_mean_size": null}}}, {"quantity": "shift from the substrate's own line, of a surface atom that the species has changed, in eV", "methods_and_checks": ["Plane-wave PAW DFT in VASP 6.6.1, as the difference of total energies with and without a core hole, corrected on a surface for the hole's periodic images. Each functional takes the same structure, which r²SCAN+rVV10 in our DFT code relaxed, mostly from a learned potential's proposal. Each element's binding energies are tied to one measured line, so the functionals' agreement on their size shows little, and it's their changes between members that test them. The runs have a frozen core, and on our test molecules r²SCAN's 2p shifts of Al, Si, P and S were on average 6 to 7% larger than all-electron PySCF's, by up to 0.6 eV, and some metals' were off by as large a share or more. A small shift whose initial- and final-state parts nearly cancel can be off by a larger one. A member with unlike atoms of an element gives the sort that its note names. Unless the quantity names an element, that atom can be of another element from one member to the next, as the one that binds comes first. Outside metals each face has its own zero, its vacuum level, so a change of binding energy between faces includes that of their potentials, and spectra wouldn't show it as it stands. Members can differ in their site and coverage, and their own records have the known errors."], "members": [{"member": "Al (monomer)", "note": "4f7/2 of surface W bonded to O and 10 W, and to C of the species; its sort is unchecked against measurements", "r²SCAN": 0.19, "RPBE": 0.16, "PBEsol": 0.16}, {"member": "In", "note": "4f7/2 of surface W bonded to O and 10 W, and to C of the species; its sort is unchecked against measurements", "r²SCAN": 0.22, "RPBE": 0.19, "PBEsol": 0.18}], "agreement": {"margin": 0.1, "all methods": {"on_each_member's_sign": {"agree": 2, "disagree": 0}, "on_each_pair's_order": {"agree": 0, "disagree": 0, "too_close_to_tell": 1}}, "RPBE against r²SCAN": {"on_each_member's_sign": {"agree": 2, "disagree": 0}, "on_each_pair's_order": {"agree": 0, "disagree": 0, "too_close_to_tell": 1}, "mean_difference": -0.03, "mean_absolute_difference_as_percent_of_the_mean_size": 14.6, "mean_absolute_difference_in_changes_between_members_as_percent_of_their_mean_size": null}, "PBEsol against r²SCAN": {"on_each_member's_sign": {"agree": 2, "disagree": 0}, "on_each_pair's_order": {"agree": 0, "disagree": 0, "too_close_to_tell": 1}, "mean_difference": -0.035, "mean_absolute_difference_as_percent_of_the_mean_size": 17.1, "mean_absolute_difference_in_changes_between_members_as_percent_of_their_mean_size": null}}}]}